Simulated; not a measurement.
{"material": "amorphous SiO₂/largely crystalline HfO₂ with an oxide layer of 75% Tb and 25% Sc", "family": "dipole layers between amorphous silica and largely crystalline hafnia", "design": {"dopant": "Sc", "codopant": "Tb", "share": 75}, "added_cations_1e14_per_cm2": {"Sc": 1.81, "Tb": 5.44}, "method": "Learned potentials made this structure. NEP89 quenched the two films, and PET-MAD relaxed them, and then, with every mass set to 25 u, melted the middle of the stack at 5000 K, held it at 3200 K for 4.5 ps, cooled it to 1400 K in 9 ps and then to 100 K, and relaxed it. r²SCAN in our DFT code at 500 eV (PAW, Γ point, dipole correction) then relaxed it for up to 12 steps, towards 0.12 eV/Å. Atoms tagged 0 stayed where the potentials put them, and those tagged 2 moved as one body. The undoped stacks' and crystalline oxides' values were calculated beforehand in our DFT code, with the same PAW files. A threshold shift is the vacuum step of a blank, which is the same stack with a layer of HfO₂, less this stack's. The learned potential is poor for open 4f shells, so it melted Y in place of Tb, and only the DFT relaxation tells the two apart. There Tb is trivalent, with its 4f electrons held in the core, so their levels are left out of the gap.", "check_against_measurements": "This method missed its check: for six elements, differences between mean shifts were 0.32 V off, where 0.25 was allowed and predicting no change gives 0.44. That supports a large change's direction, and not its size. The other quantities are unchecked. Measured with Sc alone, in other stacks: −0.05 V for a whole film of its oxide, with fixed charge taken out (Adachi et al., ECS Transactions 11(4), 157, 2007). No measured shift was compared for Tb.", "limits": "There is no silicon channel, gate metal or fixed charge, and the layer was put at the interface by hand. The potentials have no explicit long-range electrostatics. PET-MAD's energies favour large dipoles more than r²SCAN's do, so it probably exaggerates differences between layers. The slab's free faces can set its gap. The melt's height is fixed by an assumed volume for each oxide, which the added thickness mostly repeats.", "note": "This is one small glass. Its step scatters from glass to glass by 0.6 to 1.2 V, depending on the layer, so only the mean of many is a prediction. A state's shares are as our DFT code divides it among the atoms, and another division would give other shares.", "caution": "Some of these results are doubtful; see the notes after them.", "zero_of_the_shifts": "The blank only adds HfO₂ to HfO₂, which should shift nothing, yet its vacuum step lies 0.26 ± 0.05 V from that of the stack with no layer, for an unknown cause. So the zero of these shifts is unsure by about that much, and those from the blank were mostly more negative than the measured ones. This layer's mean shift is negative from the blank and positive from the stack with no layer, so the calculation doesn't show which way it moves a threshold.", "threshold_shift_of_all_cells_V": {"mean": -0.254, "standard_error": 0.078, "cells": 127, "mean_from_the_stack_with_no_layer": 0.014}, "r2SCAN": {"vacuum_step_hafnia_less_silica_eV": 0.164, "slab_gap_eV": 2.69, "highest_filled_state_shares": {"Si": 0.0, "O": 0.94, "Hf": 0.06, "Tb": 0.0, "Sc": 0.0}, "lowest_empty_state_shares": {"Si": 0.49, "O": 0.51, "Hf": 0.0, "Tb": 0.0, "Sc": 0.0}, "threshold_shift_V": -1.568, "largest_force_left_eV_per_angstrom": 0.097, "dopants": {"Sc": {"effective_coordination_number": 4.73, "oxygen_bond_angstrom": 2.082, "share_of_its_oxygens_on_Si": 0.56, "share_of_its_oxygens_on_Hf": 0.33}, "Tb": {"effective_coordination_number": 4.99, "oxygen_bond_angstrom": 2.256, "share_of_its_oxygens_on_Si": 0.43, "share_of_its_oxygens_on_Hf": 0.61}}, "Si_O_Si_bridges": 41, "oxygens_on_one_Si": 13, "O_O_bonds": 0}, "structure_from_the_learned_potentials": {"cell_angstrom": [10.5, 10.5, 29.0], "elements": "Si O Si O O Si Si O Si O O O O Si O Si O O O O Si O Si O O Si Si Si O O O O Si O O Si O O O Si O O O Si O Si O O O O O O O Si Si O O O O O O O Si Si Si O Si O O Si O O O Hf O O O Hf Hf O Hf O O O O O O O O O O Hf O O O Hf O O O Hf O O O O O Hf O O O Hf O Hf O Hf Hf O Hf O O O O O Hf Hf O Hf Hf O O O Hf O Hf Hf O O Hf O O O Hf O Hf Hf Tb Tb O O O O O Tb Tb Tb Tb O O O Sc Sc O O O O", "tags": "00001100011011111111101000011110101011010100110101001100111000000000110012211121221212212221111111212211222122122122121112221111221221122122211111111111111111111111", "positions_angstrom": [[4.75, 7.036, 8.58], [2.42, 5.132, 5.834], [0.911, 1.338, 6.099], [9.968, 1.146, 5.33], [8.214, 1.574, 12.19], [7.378, 5.615, 9.272], [4.015, 5.354, 6.212], [6.361, 6.863, 8.79], [9.177, 10.267, 5.763], [10.12, 8.142, 9.559], [4.868, 0.851, 12.294], [8.077, 5.046, 7.932], [3.231, 6.175, 12.656], [4.461, 0.397, 13.84], [6.496, 4.548, 10.146], [9.353, 8.977, 13.436], [3.152, 4.731, 10.237], [8.009, 9.597, 14.095], [4.38, 10.275, 9.789], [2.067, 8.902, 9.361], [1.796, 4.748, 9.33], [4.184, 5.686, 7.82], [3.392, 8.941, 10.259], [8.884, 2.545, 8.045], [4.571, 6.675, 5.424], [6.017, 2.934, 6.187], [1.333, 4.062, 6.427], [5.506, 0.094, 11.031], [0.124, 9.125, 14.355], [6.072, 6.694, 11.679], [3.445, 9.019, 11.843], [9.097, 10.41, 7.403], [0.678, 3.583, 11.812], [2.568, 8.235, 5.443], [5.089, 9.406, 14.161], [8.727, 3.839, 7.071], [9.584, 9.85, 11.997], [6.338, 1.209, 10.043], [7.56, 3.459, 5.982], [8.979, 5.683, 13.07], [10.188, 4.301, 6.434], [7.576, 4.925, 12.684], [1.618, 2.688, 5.593], [0.97, 7.788, 8.795], [1.479, 6.27, 8.942], [9.499, 0.975, 11.488], [4.386, 8.223, 7.52], [0.241, 2.011, 11.871], [6.209, 0.022, 7.438], [9.533, 0.785, 9.852], [0.701, 8.116, 7.261], [10.209, 9.089, 5.242], [0.642, 4.08, 10.27], [3.387, 4.771, 11.857], [6.171, 10.5, 5.808], [0.667, 1.459, 7.698], [8.467, 6.157, 10.284], [4.929, 4.283, 12.184], [4.103, 7.49, 9.951], [5.818, 1.536, 5.347], [7.659, 10.104, 5.233], [1.819, 3.884, 7.949], [4.148, 8.184, 5.897], [5.887, 1.155, 8.548], [1.2, 8.951, 5.957], [4.926, 4.071, 5.794], [9.696, 1.158, 8.289], [5.078, 9.391, 5.307], [10.219, 4.631, 12.686], [6.269, 5.107, 11.681], [1.77, 10.483, 5.968], [5.759, 2.565, 7.757], [1.455, 7.586, 20.017], [4.3, 2.468, 23.343], [0.299, 9.472, 21.755], [6.673, 5.656, 17.967], [9.432, 4.243, 17.099], [5.294, 9.599, 19.678], [6.966, 7.718, 22.24], [9.559, 4.197, 20.008], [4.302, 5.967, 23.342], [3.156, 0.719, 23.765], [7.127, 3.437, 15.356], [5.598, 7.717, 23.712], [1.54, 2.387, 17.983], [0.302, 5.97, 21.754], [5.55, 9.471, 21.756], [8.9, 9.367, 18.405], [0.347, 4.218, 23.709], [8.076, 2.468, 21.951], [8.078, 5.968, 21.949], [0.34, 2.568, 19.646], [6.402, 7.716, 19.933], [3.591, 9.241, 18.79], [6.71, 4.159, 20.155], [5.361, 5.783, 19.564], [4.555, 4.374, 16.166], [1.673, 9.935, 17.261], [8.406, 4.218, 23.762], [0.294, 5.971, 19.66], [5.547, 2.469, 21.756], [3.158, 7.719, 23.764], [1.435, 0.877, 20.098], [1.553, 4.259, 20.006], [0.296, 2.467, 21.752], [9.551, 2.467, 23.339], [3.155, 4.219, 23.767], [1.257, 6.037, 17.916], [5.597, 4.217, 23.712], [9.554, 9.467, 23.343], [6.761, 0.676, 19.981], [9.551, 5.967, 23.34], [0.35, 0.719, 23.712], [7.732, 7.789, 18.244], [1.714, 4.218, 22.239], [2.828, 9.469, 21.952], [2.657, 0.669, 18.535], [5.55, 5.968, 21.755], [5.307, 6.658, 14.446], [7.456, 7.681, 16.265], [9.141, 2.028, 18.724], [8.408, 0.72, 23.767], [4.302, 9.469, 23.341], [6.964, 0.718, 22.241], [2.952, 0.611, 14.307], [7.917, 0.546, 18.224], [10.301, 4.028, 15.423], [4.256, 4.069, 19.43], [2.825, 2.469, 21.954], [2.829, 5.967, 21.952], [5.349, 2.434, 19.624], [5.598, 0.72, 23.714], [1.714, 0.718, 22.237], [2.356, 7.814, 17.964], [4.193, 0.823, 20.013], [8.076, 9.469, 21.959], [1.716, 7.718, 22.238], [2.774, 7.492, 16.091], [8.407, 7.716, 23.766], [0.349, 7.72, 23.711], [6.964, 4.218, 22.238], [8.976, 6.396, 18.898], [5.512, 2.648, 16.302], [8.18, 4.177, 18.621], [7.931, 1.638, 14.328], [3.275, 5.868, 14.911], [4.194, 1.883, 17.705], [9.071, 7.37, 12.769], [6.43, 9.343, 11.302], [6.683, 2.648, 18.034], [9.04, 5.55, 14.684], [1.12, 0.247, 15.308], [2.675, 4.328, 17.848], [8.327, 8.211, 10.631], [6.772, 5.643, 15.587], [2.194, 3.761, 12.417], [6.285, 9.501, 17.906], [5.467, 1.357, 14.74], [4.83, 7.764, 12.758], [6.622, 9.359, 15.592], [3.868, 6.528, 18.551], [7.516, 0.611, 16.268], [1.684, 4.426, 15.652], [10.095, 2.075, 14.965]]}, "structure_after_r2SCAN": {"cell_angstrom": [10.5, 10.5, 29.0], "elements": "Si O Si O O Si Si O Si O O O O Si O Si O O O O Si O Si O O Si Si Si O O O O Si O O Si O O O Si O O O Si O Si O O O O O O O Si Si O O O O O O O Si Si Si O Si O O Si O O O Hf O O O Hf Hf O Hf O O O O O O O O O O Hf O O O Hf O O O Hf O O O O O Hf O O O Hf O Hf O Hf Hf O Hf O O O O O Hf Hf O Hf Hf O O O Hf O Hf Hf O O Hf O O O Hf O Hf Hf Tb Tb O O O O O Tb Tb Tb Tb O O O Sc Sc O O O O", "tags": "00001100011011111111101000011110101011010100110101001100111000000000110012211121221212212221111111212211222122122122121112221111221221122122211111111111111111111111", "positions_angstrom": [[4.75, 7.036, 8.58], [2.42, 5.132, 5.834], [0.911, 1.338, 6.099], [9.968, 1.146, 5.33], [8.246, 1.52, 12.144], [7.38, 5.611, 9.266], [4.015, 5.354, 6.212], [6.361, 6.863, 8.79], [9.177, 10.267, 5.763], [10.126, 8.139, 9.558], [4.906, 0.846, 12.293], [8.077, 5.046, 7.932], [3.233, 6.164, 12.571], [4.466, 0.322, 13.81], [6.506, 4.534, 10.125], [9.385, 8.914, 13.403], [3.182, 4.713, 10.194], [7.981, 9.453, 13.97], [4.386, 10.314, 9.757], [2.083, 8.904, 9.319], [1.808, 4.749, 9.324], [4.184, 5.686, 7.82], [3.398, 8.975, 10.231], [8.884, 2.545, 8.045], [4.571, 6.675, 5.424], [6.017, 2.934, 6.187], [1.333, 4.062, 6.427], [5.518, 0.107, 11.009], [0.128, 9.083, 14.349], [6.123, 6.68, 11.643], [3.444, 9.054, 11.809], [9.097, 10.41, 7.403], [0.712, 3.535, 11.79], [2.568, 8.235, 5.443], [5.072, 9.324, 14.088], [8.727, 3.839, 7.071], [9.652, 9.81, 11.979], [6.355, 1.226, 10.037], [7.56, 3.459, 5.982], [9.01, 5.632, 13.039], [10.188, 4.301, 6.434], [7.599, 4.884, 12.654], [1.618, 2.688, 5.593], [0.97, 7.788, 8.795], [1.488, 6.271, 8.94], [9.544, 0.927, 11.475], [4.386, 8.223, 7.52], [0.294, 1.962, 11.835], [6.209, 0.022, 7.438], [9.56, 0.759, 9.838], [0.701, 8.116, 7.261], [10.209, 9.089, 5.242], [0.663, 4.07, 10.26], [3.41, 4.749, 11.812], [6.171, 10.5, 5.808], [0.667, 1.459, 7.698], [8.495, 6.124, 10.261], [4.947, 4.27, 12.158], [4.113, 7.514, 9.948], [5.818, 1.536, 5.347], [7.659, 10.104, 5.233], [1.819, 3.884, 7.949], [4.148, 8.184, 5.897], [5.887, 1.155, 8.548], [1.2, 8.951, 5.957], [4.926, 4.071, 5.794], [9.696, 1.158, 8.289], [5.078, 9.391, 5.307], [10.242, 4.561, 12.67], [6.292, 5.089, 11.663], [1.77, 10.483, 5.968], [5.759, 2.565, 7.757], [1.417, 7.432, 19.921], [4.253, 2.308, 23.25], [0.253, 9.311, 21.662], [6.646, 5.509, 17.878], [9.406, 4.098, 17.011], [5.268, 9.455, 19.594], [6.919, 7.558, 22.148], [9.535, 4.047, 19.912], [4.256, 5.806, 23.249], [3.11, 0.558, 23.672], [7.094, 3.329, 15.299], [5.552, 7.556, 23.62], [1.457, 2.206, 17.863], [0.255, 5.81, 21.662], [5.504, 9.31, 21.664], [8.864, 9.216, 18.447], [0.3, 4.057, 23.617], [8.029, 2.308, 21.859], [8.032, 5.808, 21.857], [0.3, 2.407, 19.56], [6.377, 7.57, 19.843], [3.56, 9.101, 18.722], [6.69, 4.001, 20.059], [5.338, 5.64, 19.479], [4.542, 4.32, 16.1], [1.649, 9.796, 17.195], [8.36, 4.058, 23.67], [0.276, 5.81, 19.566], [5.501, 2.309, 21.663], [3.112, 7.559, 23.671], [1.403, 0.724, 20.007], [1.523, 4.087, 19.896], [0.25, 2.307, 21.659], [9.505, 2.307, 23.247], [3.109, 4.058, 23.675], [1.242, 5.882, 17.822], [5.551, 4.057, 23.62], [9.508, 9.307, 23.25], [6.721, 0.535, 19.903], [9.504, 5.807, 23.247], [0.303, 0.559, 23.619], [7.722, 7.644, 18.192], [1.668, 4.058, 22.146], [2.782, 9.309, 21.86], [2.626, 0.53, 18.464], [5.504, 5.807, 21.662], [5.301, 6.602, 14.361], [7.469, 7.572, 16.21], [9.093, 1.884, 18.651], [8.362, 0.56, 23.674], [4.255, 9.308, 23.249], [6.918, 0.558, 22.149], [2.958, 0.57, 14.255], [7.898, 0.384, 18.167], [10.294, 3.94, 15.348], [4.234, 3.937, 19.377], [2.779, 2.309, 21.861], [2.782, 5.807, 21.86], [5.317, 2.296, 19.546], [5.552, 0.56, 23.621], [1.668, 0.557, 22.145], [2.332, 7.676, 17.901], [4.168, 0.683, 19.902], [8.03, 9.308, 21.866], [1.67, 7.558, 22.146], [2.763, 7.4, 16.02], [8.361, 7.555, 23.674], [0.302, 7.559, 23.618], [6.917, 4.058, 22.146], [8.958, 6.241, 18.799], [5.456, 2.582, 16.249], [8.156, 4.024, 18.538], [7.919, 1.536, 14.3], [3.255, 5.776, 14.85], [4.109, 1.842, 17.622], [9.146, 7.304, 12.726], [6.412, 9.328, 11.229], [6.643, 2.48, 17.933], [9.051, 5.496, 14.648], [1.12, 0.231, 15.295], [2.652, 4.147, 17.784], [8.309, 8.188, 10.651], [6.757, 5.556, 15.53], [2.231, 3.73, 12.376], [6.26, 9.384, 17.808], [5.481, 1.211, 14.768], [4.816, 7.728, 12.706], [6.63, 9.238, 15.538], [3.858, 6.396, 18.47], [7.662, 0.394, 16.189], [1.672, 4.298, 15.571], [10.073, 2.007, 14.867]]}, "notes_on_the_results": {"known_limit": "Where our DFT code holds a lanthanide's 4f shell in the core, it uses pslibrary's PAW files with an added f projector. That projector was set by agreement with VASP, so a repeat in VASP isn't wholly independent. "}, "run_times": ["melt and quench of 2 cells with the learned potential PET-MAD, 64 runs (164 atoms): 1,965 to 4,419 s each on 4 vCPUs (AMD EPYC, Intel Xeon).", "r²SCAN relaxation in our DFT code, 128 runs (164 atoms): 109 to 863 s each on 16 vCPUs (AMD EPYC, Intel Xeon).", "HSE06 single point in our DFT code, 4 runs (164 atoms): 542 to 845 s each on 16 vCPUs (AMD EPYC, Intel Xeon)."]}